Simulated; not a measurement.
{"material": "amorphous Si₆₃B₃₇ oxynitride with 52% N", "nominal_atomic_percent": {"B": 15.16, "N": 30.69, "O": 28.33, "Si": 25.81}, "how_its_cells_were_made": "The learned potential PET-MAD-S 1.6 cooled 6 melts of about 102 atoms (starting temperature 3700 to 4200 K) at 100 to 120 K/ps, with its pressure corrected to DFT's, to 45% of their starting temperature, and then to 300 K in a few ps. VASP, in r²SCAN+rVV10 without spin, then relaxed each glass's atoms and volume at 0 K. Springs kept the hot anions from pairing. So fast a quench leaves more disorder than a real glass has, and the composition may really crystallise or unmix.", "caution": "Some of these results are doubtful; see the notes after them.", "cell": "Number 2 of 6. One cell's values scatter about the glass's.", "atoms_in_the_cell": {"B": 16, "N": 32, "O": 30, "Si": 27}, "structure": {"method": "A learned potential's quench, last relaxed in r²SCAN+rVV10 by our DFT code.", "cubic_cell_side_angstrom": 10.768, "positions_angstrom": {"B": [[10.49, 3.22, 3.45], [0.19, 3.02, 0.15], [3.47, 8.89, 6.06], [10.24, 10.3, 5.59], [1.94, 2.0, 4.07], [6.01, 9.18, 9.37], [7.28, 4.78, 4.71], [7.66, 4.97, 1.07], [9.6, 6.97, 9.4], [7.08, 7.12, 5.34], [8.65, 0.47, 7.32], [4.32, 2.39, 1.62], [8.26, 3.34, 2.92], [0.6, 0.55, 10.49], [2.4, 2.39, 0.03], [4.06, 5.66, 8.83]], "N": [[6.62, 8.0, 9.86], [4.67, 5.74, 10.01], [3.05, 2.89, 1.25], [9.3, 2.4, 3.47], [5.61, 1.96, 9.36], [7.19, 3.75, 3.91], [0.01, 10.7, 4.27], [4.76, 1.02, 1.24], [1.12, 2.8, 3.33], [10.39, 9.41, 1.97], [9.81, 2.96, 10.06], [9.29, 0.61, 6.0], [1.83, 5.49, 2.67], [4.64, 8.37, 5.58], [2.67, 9.55, 6.82], [1.06, 1.85, 0.1], [2.95, 1.53, 4.73], [9.59, 7.25, 8.01], [7.29, 6.09, 0.39], [7.33, 5.71, 5.66], [3.65, 5.61, 7.59], [7.39, 8.12, 6.33], [8.07, 10.55, 3.51], [10.21, 8.96, 6.05], [1.14, 8.08, 3.89], [9.12, 4.62, 7.5], [5.18, 9.7, 3.16], [8.22, 1.5, 8.29], [5.33, 9.32, 8.07], [0.62, 4.1, 0.99], [8.15, 3.93, 1.68], [9.4, 7.98, 10.43]], "O": [[7.76, 8.6, 1.68], [1.37, 7.85, 0.49], [2.4, 6.24, 5.29], [2.98, 2.65, 9.6], [3.69, 9.22, 0.86], [3.5, 0.3, 8.94], [8.54, 9.96, 7.86], [6.41, 7.36, 4.13], [3.0, 8.53, 9.27], [4.72, 3.52, 5.0], [10.18, 4.57, 3.32], [7.62, 1.3, 0.19], [9.13, 8.01, 3.85], [10.19, 6.36, 5.51], [2.39, 10.34, 2.67], [5.99, 10.19, 10.28], [6.04, 1.44, 3.88], [6.8, 5.97, 8.27], [2.31, 3.78, 6.09], [10.2, 6.69, 1.76], [7.57, 3.81, 9.43], [1.45, 10.27, 10.51], [6.28, 10.43, 5.62], [9.76, 5.65, 9.83], [4.09, 2.16, 7.17], [10.04, 0.34, 10.16], [5.07, 3.26, 2.37], [0.95, 5.52, 7.43], [3.75, 7.33, 3.26], [6.64, 3.5, 7.12]], "Si": [[6.4, 10.66, 4.0], [0.93, 9.69, 3.15], [6.17, 6.32, 9.77], [1.95, 3.84, 2.11], [6.02, 0.95, 10.72], [2.39, 8.98, 10.68], [5.66, 2.97, 3.83], [3.59, 9.62, 8.22], [3.99, 10.32, 2.02], [9.16, 4.26, 9.22], [4.97, 8.14, 3.92], [4.03, 1.8, 8.72], [8.83, 9.2, 2.76], [10.21, 5.9, 7.08], [10.58, 8.06, 0.9], [2.37, 5.32, 6.64], [7.8, 7.77, 0.29], [0.17, 5.35, 2.08], [10.44, 7.81, 4.81], [2.29, 6.74, 3.76], [8.91, 8.55, 7.12], [9.26, 0.86, 4.25], [8.91, 1.47, 9.91], [7.43, 4.94, 7.24], [5.97, 9.1, 6.52], [3.49, 2.73, 5.78], [6.92, 2.62, 8.47]]}}, "density": {"method": "The volume that VASP's r²SCAN+rVV10 gave after the learned potential's quench.", "known_error": "It was 4% from the measured density (root mean square) in 45 oxide glasses and dense films.", "g_per_cm3": 2.47}, "thermal_conductivity": {"method": "Calculated by the harmonic theory of Allen and Feldman, in r²SCAN+rVV10 without spin, by our plane-wave PAW DFT code. That relaxed the cell's atoms again at its volume, to 0.003 eV/Å, and found its force constants by perturbation theory, at 500 eV and Γ. They were interpolated to 4×4×4 wavevectors, with the long-ranged forces of the Born charges. A mode's diffusivity sums its couplings to the others by the heat flux, and we gave that sum's delta function a Gaussian's standard deviation of 1.8 meV, which is four spacings of the lower half of the modes. The modes have Bose–Einstein statistics, and the structure is frozen at every temperature. Anharmonicity, the long free paths of sound waves, any electrons' heat and a film's interfaces are left out.", "known_error": "It usually reads low, and it failed its check on films. For about 55 bulk oxide glasses at room temperature, it gave a median 0.8 of the measured value, and 0.65 to 1.1 for eight in ten. About a quarter of those were measured as diffusivities, which we multiplied by our own heat capacities. For 19 oxide and nitride films the median was 0.8 too, but that range was 0.5 to 1.6, and it predicted the changes between one laboratory's films no better than assuming none. In–Zn and In–Ga–Zn oxides read 0.45 to 0.75, and no oxide of Hf or Zr could be checked. Other temperatures are nearly unchecked, and the cold values can be much lower still, as Si₃N₄'s was at 100 K.", "at_300_k_w_per_m_k": 0.976, "along_x_y_and_z_at_300_k_w_per_m_k": [0.966, 1.04, 0.917], "by_temperature_w_per_m_k": {"100 K": 0.401, "150 K": 0.61, "200 K": 0.767, "250 K": 0.885, "300 K": 0.976, "400 K": 1.1, "500 K": 1.18, "600 K": 1.23}}, "dielectric_response": {"method": "Perturbation theory in r²SCAN+rVV10 by our DFT code, on a shifted 2×2×2 mesh, with the ions' part from the harmonic modes at Γ. One soft mode can dominate that part in a cell.", "known_error": "These weren't themselves checked against measurements. In 356 oxide cells both constants were a median 2% above those of a method in VASP, whose static constant erred by about 25% against measured oxides. That one was 1.6 to 1.8 times too high for five of nine films with much La or Zr, and only 0.4 to 0.6 of the four highest measured constants, those of Nb₂O₅, SrTa₂O₆, LaLuO₃ and a bismuth borate.", "electronic_dielectric_constant": 2.99, "static_dielectric_constant": 5.41, "mean_born_charges_e": {"B": 2.04, "N": -2.07, "O": -1.82, "Si": 3.27}}, "notes_on_the_results": {"caution": ["In this cell, as last relaxed in r²SCAN+rVV10 by our DFT code, boron has only two neighbours within 2 Å at 5 of 16 sites. The learned potential's fast quench often leaves such atoms, which a real glass needn't have. In r²SCAN+rVV10, cells with them typically have a harmonic mode at 1,800 to 2,100 cm⁻¹, which cells without them lack."]}, "run_times": ["r²SCAN+rVV10 relaxation, perturbation theory with a field and Allen–Feldman sums in our DFT code (105 atoms): 395 s on 16 vCPUs (AMD EPYC)."]}